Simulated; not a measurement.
{"formula": "ScCr2C2", "space_group": "Fddd", "property": "magnetic ordering temperature, exchange couplings and magnons", "method": {"name": "r²SCAN linear response, with a classical Monte Carlo", "program": "The DFT code and UppASD 6.0.2"}, "notes": ["The spins are turned slightly, with all the electrons free to relax, and the energy is mapped on E = −Σ J e·e over pairs of unit vectors, so a positive J favours parallel spins.", "The model leaves out anisotropy, which can hold a collinear order against a small gain.", "The Curie–Weiss temperature is much rougher than an ordering temperature, and can have the wrong sign where couplings compete.", "A coupling's neighbours are the number of such pairs that an atom of its first site has, on average.", "The remaining notes are on the crystal's structure and ground state.", "r²SCAN puts the magnetic metals Cr, Fe and Co too low in energy beside many of their compounds, so one that has been made can seem unstable, most of all where that element is among its competing phases.", "r²SCAN can give a metal moments that are too large, or that the real one lacks, and can choose the wrong order."], "caution": "Some of these results are doubtful; see the notes after them.", "values": {"neel_temperature_K": null, "mean_field_temperature_K": null, "curie_weiss_temperature_K": 310, "model_keeps_the_order": false, "magnon_bandwidth_meV": null, "mean_spins_with_what_they_induce_μB": {"Cr": 0.96}, "chief_couplings": [{"pair": "Cr–Cr", "distance_Å": 2.27, "neighbours": 1, "spins": "opposed", "J_meV": -33.8}, {"pair": "Cr–Cr", "distance_Å": 2.61, "neighbours": 2, "spins": "opposed", "J_meV": 11.9}, {"pair": "Cr–Cr", "distance_Å": 3.35, "neighbours": 4, "spins": "parallel", "J_meV": 19.7}, {"pair": "Cr–Cr", "distance_Å": 3.77, "neighbours": 2, "spins": "opposed", "J_meV": -1.5}, {"pair": "Cr–Cr", "distance_Å": 4.52, "neighbours": 2, "spins": "opposed", "J_meV": 4.4}, {"pair": "Cr–Cr", "distance_Å": 5.69, "neighbours": 4, "spins": "opposed", "J_meV": 3.1}, {"pair": "Cr–Cr", "distance_Å": 6.34, "neighbours": 2, "spins": "opposed", "J_meV": -3.6}]}, "structure": {"origin_choice": 2, "cell": {"a": 6.469, "b": 8.177, "c": 8.419}, "sites": [["Sc", "8a", 0.125, 0.125, 0.125], ["Cr", "16g", 0.125, 0.125, 0.49], ["C", "16f", 0.125, 0.4106, 0.125]], "relaxed_in": "r²SCAN", "starting_structure": "a calculated one from the Alexandria database"}, "ground_state": {"method": "r²SCAN", "program": "dft", "energy_above_hull_meV_per_atom": 73, "magnetic_order": "antiferromagnetic"}, "notes_on_the_results": {"notes": ["The state that began with all its spins parallel has moments of quite other sizes, and lies 8.2 meV per spin above this order in r²SCAN, which is far more than in the model. So its spins don't follow the model, and none of these values can be relied on.", "In this calculation it is a metal.", "All of one atom's couplings add up to: Cr +72.3 meV. In such a sum each counts as positive where it favours this order. The model fades them out between 12 and 24 Å, and each sum is of the faded ones, though the chief couplings are given whole. In the model, parallel spins lie 3.9 meV per spin below this order, with the structure held.", "Cooled in UppASD, the model ends in a spiral or canted state, 6.3 meV per spin below this order. That gain is 14.9% of the cooled state's energy. In that state the Cr–Cr pairs at 2.27 Å that are opposed in this order have a mean cosine of +0.38, and the Cr–Cr pairs at 2.61 Å that are opposed in this order have a mean cosine of +0.58.", "In a classical Monte Carlo (UppASD) the cooled state orders at 162 K, against 329 K in mean field. Since that state isn't the collinear order that was calculated, neither of its temperatures is given as a value. Couplings from small turns may not hold so far from the calculated order, so they suggest only that turning some spins would lower it. Moments this small change their size as they turn, which the model leaves out, so the temperatures may be wrong by a factor of two or more.", "The response is on a k-mesh of 840 points, with a smearing of 0.1 eV.", "A metal's distant couplings converge slowly. In our test on 142 metals of up to 16 atoms, by the force theorem, a k-mesh 1.5 times as fine, with the couplings faded out by 36 Å, changed the mean-field temperature by a median 1%. It changed those stiffnesses and magnon speeds that we would give as values by a median 3%, and one in ten by over 14%, and it reversed the order's stability against small turns in 9 of the metals."]}, "run_times": {"this_property": ["r²SCAN single point (10 atoms, 5×5×5 k-mesh, spin-polarised, light settings): 18 s on 4 vCPUs (Intel Xeon).", "r²SCAN single point with exchange couplings (10 atoms, 840 k-points, spin-polarised): 23 min on 8 vCPUs (Intel Xeon).", "UppASD, classical Heisenberg Monte Carlo temperature scan with the model's ground state (4 spins and 4,176 couplings per cell, supercells of some thousands of spins): 16 min on 4 vCPUs (AMD EPYC).", "Together these used 4.2 vCPU-hours."]}}